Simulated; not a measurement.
{"formula": "Sr3LaRhO6", "space_group": "R-3c", "property": "surface energy and band edges", "of": {"face": "(0 1 -1 2)", "termination": "half a plane of SrLa, with O at 0.63 Å beneath it as cut"}, "method": {"name": "r²SCAN on a slab, with HSE06 for the band edges that are marked so", "program": "dft", "known_error": "In our tests on ten faces, ionisation energies were on average 0.4 eV off in HSE06 and 0.8 in r²SCAN, and up to 1.1 and 1.7 too low (MgO), and seven faces' affinities 0.3 and 0.4 eV off on average, and up to 0.9 and 1.2; the surface energy is untested."}, "notes": ["The band edges are the crystal's own, and leave out the face's states in the gap.", "The cut leaves half of one plane on each side, and a face that ends in a whole plane can have very different values.", "The cut breaks 17.7 Sr–O (2.60 to 2.75 Å) and 8.9 La–O (2.41 Å) bonds per nm², for the two new faces together.", "The slab is bare and stoichiometric. A learned potential (PET-OMat) chose its cut and starting positions, from which r²SCAN relaxed it, with its middle held. A reconstruction may have been missed.", "The remaining notes are on the crystal's structure and ground state.", "In our tests on compounds of Rh, Ir, Pd, Pt or Au with oxygen or a halogen, the gap in r²SCAN was typically 30 to 50% narrower than HSE06's, which may itself be too wide."], "caution": "Some of these results are doubtful; see the notes after them.", "structure": {"cell": {"a": 9.831, "c": 11.695}, "sites": [["Sr", "18e", 0.3714, 0, 0.25], ["La", "6a", 0, 0, 0.25], ["Rh", "6b", 0, 0, 0], ["O", "36f", 0.0263, 0.1853, 0.395]], "relaxed_in": "r²SCAN", "starting_structure": "a guess, made by putting other elements into another crystal's structure, and relaxing or resizing it with learned potentials", "slab": {"atoms": 110, "thickness_A": 24.1, "surface_cell": {"a": 6.89, "b": 9.83, "gamma": 90.0}}}, "values": {"surface_energy_J_per_m2": 1.43, "ionisation_energy_eV": 1.55, "electron_affinity_eV": -0.75, "ionisation_energy_hse06_eV": 2.27, "electron_affinity_hse06_eV": -1.48, "gap_at_face_eV": 0.77, "empty_surface_states_below_conduction_bottom_eV": 1.54, "tensile_surface_stress_averaged_over_directions_N_per_m": 1.2, "outer_atoms_move_out_from_slab_middle_A": {"Sr": -0.2, "La": 0.02}}, "ground_state": {"method": "r²SCAN", "program": "dft", "energy_above_hull_meV_per_atom": 0, "magnetic_order": "none"}, "notes_on_the_results": {"notes": ["The ionisation energy lies outside the usual range, so it may be wrong.", "The lowest of the face's empty states lies only 0.78 eV under the vacuum level, and so may reach well outside the face."]}, "run_times": {"this_property": ["The learned potential PET-OMat, first guess at the structure, which DFT may not use (22 atoms): 10 s on 4 vCPUs (Intel Xeon).", "The learned potential PET-OMat, screening and relaxations of candidate slabs, 5 runs: from 53 s (at most 128 atoms, 1 face) to 5.1 min (at most 128 atoms, 12 faces) on 16 vCPUs, summing to 12 min.", "r²SCAN relaxation in a fixed cell, 6 runs (cell with vacuum): from 34 s (66 atoms, 6 k-points, 5 steps) to 3.8 min (132 atoms, 9 k-points, 7 steps) on 16 vCPUs, summing to 10 min.", "r²SCAN single point, 18 runs: from 16 s (44 atoms, 45 k-points) to 9.2 min (110 atoms, 36 k-points, cell with vacuum) on 16 vCPUs (Intel Xeon), summing to 42 min.", "r²SCAN single point, 4 runs (22 atoms): from 16 s (54 k-points) to 69 s (105 k-points) on 4 vCPUs (Intel Xeon), summing to 2.3 min.", "r²SCAN single point with band energies, 3 runs (cell with vacuum): from 2.4 min (110 atoms, 9 k-points, bands at 17 k-points) to 3.4 min (132 atoms, 9 k-points, bands at 14 k-points) on 16 vCPUs (Intel Xeon), summing to 8.6 min.", "r²SCAN single point with band energies, 2 runs (22 atoms, bands at 1 k-point): 16 s (3×3×3 k-mesh) and 19 s (32 k-points) on 4 vCPUs (Intel Xeon).", "HSE06 single point with band energies (22 atoms, 32 k-points, bands at 1 k-point): 45 s on 16 vCPUs (AMD EPYC).", "HSE06 single point, 3 runs (cell with vacuum): from 2.6 min (66 atoms, 4 k-points) to 8.3 min (88 atoms, 4 k-points) on 16 vCPUs (Intel Xeon), summing to 15 min.", "Together these used 24 vCPU-hours.", "These runs were for 6 cuts of its faces together."]}}